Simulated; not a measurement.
{"formula": "Mg2GeS4", "space_group": "Pnma", "property": "point defect", "of": {"defect": "Al on Ge's site"}, "method": {"name": "r²SCAN supercell at one k-point, searched from several starting structures in PBEsol, corrected for its size, and set against HSE06's band edges", "program": "VASP 6.6.1, with our DFT code for the band edges and the permittivity, and pydefect 0.10.1 for the correction", "known_error": "Twenty-four acceptors' levels were 0.26 eV from measured ones on average, and mostly too deep, and localised holes were up to 0.8 eV too deep; formation energies were 0.5 eV off for Schottky and Frenkel pairs, nearly all in halides, and a like calculation of neutral oxygen vacancies was 0.8 eV off."}, "notes": ["Charges from +3 to −1 were calculated, in a supercell of 56 atoms whose images lie 9.6 Å apart. There, at one mean-value k-point, away from Γ, VASP relaxed 14 defect structures with PBEsol, and then, with r²SCAN, the best at each charge that the defect held. A relaxation stops, often at its first step in the second functional, once it is predicted to gain under 4 meV more in the first or 8 meV in the second, and that gain is counted. One that runs out of steps may have up to 50 meV left. The size correction (after Kumagai and Oba) uses a static permittivity of 8.8 to 10.0 by axis.", "This Al has no valence electron left to give once the defect's charge is −1, so at +1 the further holes are on the host's atoms. Only the nearest neighbours are listed, so longer bonds may be left out. HSE06 often makes so wide a gap too narrow, by a few tenths of an eV or, in the widest, by over 2 eV, so levels may lie further from one edge or both than is given, and one just inside the true gap may be missed. The edges' error also passes into the formation energies of charged states, and of those with a shallow or localised carrier.", "The remaining notes are on the crystal's structure and ground state.", "The gap in r²SCAN is typically 20 to 30% too narrow, by our tests."], "caution": "Some of these results are doubtful; see the notes after them.", "structure": {"cell": {"a": 12.83, "b": 7.463, "c": 6.024}, "sites": [["Mg", "4a", 0, 0, 0], ["Mg", "4c", 0.2307, 0.25, 0.4957], ["Ge", "4c", 0.4107, 0.25, 0.913], ["S", "4c", 0.0685, 0.25, 0.744], ["S", "4c", 0.4075, 0.25, 0.2763], ["S", "8d", 0.167, 0.5179, 0.2492]], "relaxed_in": "r²SCAN", "starting_structure": "a calculated one from the Materials Project"}, "values": {"host_band_gap_eV": 3.5, "stable_charges": [1, 0, -1], "transition_levels": [{"charges": "+1/0", "above_valence_band_eV": null, "below_conduction_band_eV": null}, {"charges": "0/-1", "above_valence_band_eV": 0.74, "below_conduction_band_eV": 2.76, "kind": "hole localised at the defect"}], "formation_energy_with_fermi_level_at_valence_band_top_eV": {"+1": 1.02, "0": 1.08, "-1": 1.82}, "formation_energy_with_fermi_level_in_mid_gap_eV": 0.07, "growth_for_these_energies": {"favours_the_defect": "most", "chemical_potentials_from_elements_at_0_K_eV": {"Al": -3.23, "Ge": -1.47}, "in_equilibrium_with": ["elemental S", "solid MgS from the Materials Project", "solid MgAl₂S₄ from the Materials Project"]}, "unpaired_electrons": {"+1": 0, "0": 1, "-1": 0}, "capture_of_a_carrier": {"charge_before": 0, "captures": "electron", "zero_phonon_line_eV": 2.76, "relaxation_energy_eV": 0.61, "mean_phonon_energy_meV": 35, "huang_rhys_factor": 17.2, "classical_barrier_to_nonradiative_capture_eV": 1.9, "emission_peak_if_radiative_eV": 2.15, "emission_width_at_300_K_eV": 0.45}}, "ground_state": {"method": "r²SCAN", "program": "our DFT code", "energy_above_hull_meV_per_atom": 0, "magnetic_order": "none"}, "notes_on_the_results": {"notes": ["Aligned by the mean electrostatic potential, HSE06's valence-band top lies 0.46 eV below r²SCAN's, and its conduction-band bottom 0.24 eV above r²SCAN's, whose gap is 2.80 eV with the supercell's settings. Unless it is said below, a deep level stays put while those edges move, so its depth changes by that edge's shift.", "The level (+1/0) isn't settled, since if the localised hole comes out too deep, it comes out too near the valence band. The crossing (+1/−1) doesn't depend on that, and lies 0.40 eV above the valence-band top. At the level (0/−1) the hole is localised on a single S (one with 1 Al and 3 Mg neighbours). Its energy is taken from the orbital that it empties, in the distorted cell with that orbital filled, since r²SCAN would spread it out, and moves with the valence-band top from r²SCAN to HSE06.", "At a charge of −1, it has 4 S at 2.21 to 2.25 Å, where Ge had 4 S at 2.19 to 2.23 Å. At a charge of +1, it has 4 S at 2.16 to 2.30 Å, where Ge had 4 S at 2.19 to 2.23 Å, and lies 0.5 Å off the site, and 2 S atoms have moved 0.8 to 0.9 Å off their sites, and two S have formed a bond of 2.15 Å. At a charge of 0 the defect has the localised hole. 62% of its orbital is on one S, with 21% in all on three more S nearby. The first S's bond to Al, of 2.25 Å, lengthens by 0.04 Å, and its 3 bonds to Mg, of 2.49 to 2.53 Å, lengthen by between 0.08 and 0.30 Å.", "At a charge of 0 the defect can capture an electron from the conduction-band bottom, which frees 2.76 eV. The atoms then move, by 2.2 amu^½ Å in mass-weighted distance, and give 0.61 eV to phonons, so the emission peaks at 2.15 eV. Of that relaxation, 0.17 eV is the correction for the cell's size, mostly for the ions' polarisation beyond it. The motion and its forces are only those within the cell. By the forces that set off that motion, the phonons' mean energy is 35 meV, and so the Huang–Rhys factor is 17. That makes the band 0.34 eV wide at half its height in the cold, and 0.45 eV at 300 K. The two states' parabolas cross 1.9 eV up, which is the classical barrier to capture without light. Any error in HSE06's gap passes into these energies. Stiff modes rule the phonons' mean energy, so the Huang–Rhys factor is a lower bound. The electron is taken from its band's edge, though by this method it first traps itself in this crystal, by perhaps 0.16 eV, which would lower the zero-phonon line by as much. In our tests in GaN, this method's emission peaks were 0.15 to 0.9 eV too low.", "These further numbers aren't settled. A state at a charge of +2 isn't counted, since this method can't put a further, loosely held hole on the same footing as the trapped first one. If it is counted, then by r²SCAN's own states, at +3, +2, +1 and −1, without the trapped one, (+2/+1) lies 0.01 eV above the valence-band top.", "These numbers aren't settled, and are only for information. Counted from the valence-band top, the runs put the level (+1/0) at 0.07 eV.", "With the Fermi level less than 1.67 eV below the conduction-band bottom its energy is below zero, so it would form until it had pushed the Fermi level back."]}, "run_times": {"this_property": ["Our DFT code, r²SCAN single point (28 atoms, 18 k-points): 12 s on 4 vCPUs (AMD EPYC).", "Our DFT code, HSE06 single point with band energies (28 atoms, 18 k-points, bands at 1 k-point): 98 s on 32 vCPUs (AMD EPYC).", "Our DFT code, r²SCAN single point with band energies (28 atoms, 32 k-points, bands at 4 k-points): 22 s on 4 vCPUs (AMD EPYC).", "Our DFT code, r²SCAN DFPT Γ-point phonons, permittivity and Born charges with their ground state (28 atoms, 36 k-points, further k-points of its own for the field's response): 2.9 min on 16 vCPUs (AMD EPYC).", "pydefect, finite-size charge corrections, 22 runs: 2 to 3 s each on 4 vCPUs (AMD EPYC), summing to 48 s.", "Its runs, timed or not, include those on the perfect crystal, and any on an element, but not those behind its hull of competing phases."]}}